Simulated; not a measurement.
{"material": "MoNi₃ on GaAs(110)", "family": "metallic compounds on III–V and II–VI semiconductors", "design": {"semiconductor": "GaAs", "face": "(110)", "contact": "MoNi3"}, "name": "MoNi₃ on GaAs(110)", "semiconductor": "GaAs", "semiconductor_face": "(110)", "contact": "MoNi3", "contact_structure": "relaxed from COD 1522820", "contact_space_group": "Pmmn", "spin": "none, so any magnetic order is left out", "terminating_element": null, "segregated_element": null, "method": "Periodic cells of alternating semiconductor and contact, each with two interfaces and its own orientation of the contact, which takes the strain. The learned potential PET-MAD chose each cell's endings and arrangement. Our DFT code then relaxed all but the semiconductor's middle in r²SCAN (PAW, 480 eV). A barrier joins r²SCAN's Fermi level to the bulk's HSE06 band edges through the electrostatic potential in that middle, with spin–orbit coupling in the valence edge. It and the interface energy are means of the cell's two interfaces. The interface energy is against the bulk semiconductor and the strained contact, whose strain energy is the learned potential's, at the chemical potentials given, which are in the middle of any range that is left free, and against the pure element for any added atoms. That with no reservoir has each cell at the potentials that favour it least, of those that the two crystals allow. A relaxation has settled once its forces are under 0.12 eV/Å and the next step promises under 0.03 eV, or once they are under 0.35 eV/Å and two steps have gained under 0.03 eV.", "check_against_measurements": {"summary": "This method failed its comparison with measurements on such contacts. Against 47 published barriers of cleanly laid contacts on III–V crystals, nearly all pure metals and two on an antimony-covered face, it was 0.30 eV off (root mean square), and 0.19 eV too low on average. The difference between two contacts on one crystal was 0.22 eV off, which is worse than the 0.17 eV of predicting none, though the difference between two semiconductors under one metal did beat that. These compounds, the ordered alloys and interface energies are unchecked. So these values are this method's, and aren't known to be a real contact's.", "properties": {}}, "notes": ["arsenic's chemical potential is against its layers as r²SCAN relaxed them, which lie much further apart than in grey arsenic", "every interface is clean and at 0 K; the search lets the outer 3 to 4 Å of each crystal mix, which for a reactive metal can take up most or all of the contact, as that may be only 11 Å thick", "the search is short and can miss the lowest arrangement, and the barriers have no image lowering or band bending", "the k-mesh is shifted to leave out the zone's centre, so states at a band's very edge aren't sampled; a negative barrier means that the Fermi level lies in the band, and its size is rough", "VASP supplied the band edges' small steps from the k-mesh to the true extrema, and the spin–orbit shift"], "electron_barrier_eV": 0.52, "hole_barrier_eV": 0.71, "hse06_band_gap_eV": 1.23, "interface_energy_J_per_m2": 0.97, "interface_energy_with_no_reservoir_J_per_m2": 1.05, "values_are": "means over the cells", "cells_without_a_result": 0, "barrier_standard_error_eV": 0.08, "barrier_standard_error_is": "from the 0.14 eV by which such a contact's cells usually scatter", "chemical_potentials_against_the_elements_eV": {"Ga": -0.45, "As": -0.45, "Mo": -0.11, "Ni": -0.04}, "cells": [{"contact_face": "(110)", "contact_strains_percent": [4.7, 0.6], "area_angstrom2": 90.9, "formula": "As52Ga52Mo24Ni90", "electron_barrier_eV": 0.57, "hole_barrier_eV": 0.65, "interface_energy_J_per_m2": 0.82, "k_mesh": [4, 2, 1], "largest_force_eV_per_angstrom": 0.046, "relaxation_settled": true, "thickest_mixed_layer_angstrom": 0.0, "contact_atoms": 114, "contact_atoms_over_3.6_angstrom_from_the_semiconductors": 68, "structure_from_the_learned_potential": {"lattice_angstrom": [[8.019, 0.0, 0.0], [0.0, 11.341, 0.0], [2.459, -3.883, 40.422]], "species": ["Ni", "Ni", "Ni", "Ni", "Ni", "Ni", "Mo", "Mo", "Mo", "Mo", "Mo", "Mo", "Ni", "Ni", "Ni", "Ni", "Ni", "Ni", "Ni", "Ni", "Ni", "Ni", "Ni", "Ni", "Ni", "Ni", "Ni", "Ni", "Ni", "Ni", "Ga", "As", "Ga", "As", "Ga", "Ga", "As", "As", "As", "As", "As", "As", "Ga", "Ga", "Ga", "Ga", "Ga", "Ga", "Ga", "Ga", "As", "As", "As", "As", "Ga", "As", "Ga", "As", "Ga", "As", "Ga", "As", "Ga", "As", "Ga", "As", "Ga", "As", "Ga", "As", "Ga", "As", "Ga", "As", "Ga", "As", "Ga", "As", "Ga", "As", "Ga", "As", "Ga", "As", "Ga", "As", "Ga", "As", "Ga", "As", "Ga", "As", "Ga", "As", "Ga", "As", "Ga", "As", "Ga", "As", "Ga", "As", "Ga", "As", "Ga", "As", "Ga", "As", "Ga", "As", "As", "As", "As", "As", "Ga", "Ga", "Ga", "Ga", "Ga", "Ga", "Ga", "As", "As", "As", "Ga", "As", "As", "As", "Ga", "Ga", "Ga", "As", "Ga", "As", "Ni", "Ni", "Ni", "Ni", "Ni", "Ni", "Ni", "Ni", "Ni", "Ni", "Ni", "Ni", "Ni", "Ni", "Ni", "Ni", "Ni", "Ni", "Mo", "Mo", "Mo", "Mo", "Mo", "Mo", "Ni", "Ni", "Ni", "Ni", "Ni", "Ni", "Ni", "Ni", "Ni", "Ni", "Ni", "Ni", "Ni", "Ni", "Ni", "Ni", "Ni", "Ni", "Mo", "Mo", "Mo", "Mo", "Mo", "Mo", "Ni", "Ni", "Ni", "Ni", "Ni", "Ni", "Ni", "Ni", "Ni", "Ni", "Ni", "Ni", "Ni", "Ni", "Ni", "Ni", "Ni", "Ni", "Mo", "Mo", "Mo", "Mo", "Mo", "Mo", "Ni", "Ni", "Ni", "Ni", "Ni", "Ni", "Ni", "Ni", "Ni", "Ni", "Ni", "Ni"], "cartesian_positions_angstrom": [[5.514, 11.557, -16.359], [3.64, 8.497, -16.338], [0.118, 7.789, -16.295], [6.316, 4.744, -16.285], [1.007, 0.943, -16.289], [2.799, 4.024, -16.26], [3.4, 1.552, -15.547], [1.536, 9.846, -15.537], [6.877, 2.297, -15.53], [6.042, 9.107, -15.533], [0.681, 5.328, -15.49], [4.144, 6.074, -15.483], [7.467, 11.132, -14.824], [3.948, 10.438, -14.821], [4.76, 3.647, -14.787], [2.035, 7.458, -14.794], [6.546, 6.72, -14.757], [1.316, 2.879, -14.706], [5.399, 1.037, -14.033], [4.366, 8.114, -13.966], [7.011, 4.268, -13.939], [7.982, 8.696, -13.914], [2.594, 4.927, -13.827], [1.854, 0.504, -13.845], [7.71, 1.644, -13.31], [0.452, 6.332, -13.264], [3.498, 2.318, -13.218], [4.951, 5.71, -13.218], [5.931, 10.057, -13.225], [2.302, 9.45, -13.207], [2.713, 7.085, -12.56], [3.865, 11.147, -12.585], [6.243, 7.719, -12.522], [0.188, 10.607, -12.548], [5.83, 2.74, -12.345], [1.562, 2.446, -12.058], [0.162, 4.44, -12.003], [3.841, 4.202, -11.888], [6.04, 1.52, -10.112], [2.039, 7.1, -10.109], [5.994, 7.072, -10.094], [1.93, 1.412, -9.893], [7.969, 11.336, -10.04], [4.01, 11.496, -10.023], [8.014, 5.727, -9.902], [3.989, 5.642, -9.852], [2.038, 8.53, -8.058], [6.01, 8.489, -8.055], [6.034, 2.804, -8.023], [1.983, 2.865, -7.959], [4.034, 9.949, -8.094], [8.008, 9.891, -8.064], [8.009, 4.25, -7.98], [4.027, 4.193, -7.935], [0.0, 0.0, -6.015], [6.015, 7.088, -6.015], [0.0, 5.671, -6.015], [6.015, 1.418, -6.015], [4.01, 0.0, -6.015], [2.005, 7.088, -6.015], [4.01, 5.671, -6.015], [2.005, 1.418, -6.015], [2.005, 2.835, -4.01], [0.0, 9.924, -4.01], [2.005, 8.506, -4.01], [0.0, 4.253, -4.01], [6.015, 2.835, -4.01], [4.01, 9.924, -4.01], [6.015, 8.506, -4.01], [4.01, 4.253, -4.01], [4.01, 5.671, -2.005], [2.005, 1.418, -2.005], [4.01, 11.341, -2.005], [2.005, 7.088, -2.005], [8.019, 5.671, -2.005], [6.015, 1.418, -2.005], [8.019, 11.341, -2.005], [6.015, 7.088, -2.005], [6.015, 8.506, 0.0], [4.01, 4.253, 0.0], [6.015, 2.835, 0.0], [4.01, 9.924, 0.0], [2.005, 8.506, 0.0], [0.0, 4.253, 0.0], [2.005, 2.835, 0.0], [0.0, 9.924, 0.0], [0.0, 0.0, 2.005], [6.015, 7.088, 2.005], [0.0, 5.671, 2.005], [6.015, 1.418, 2.005], [4.01, 0.0, 2.005], [2.005, 7.088, 2.005], [4.01, 5.671, 2.005], [2.005, 1.418, 2.005], [2.005, 2.835, 4.01], [0.0, 9.924, 4.01], [2.005, 8.506, 4.01], [0.0, 4.253, 4.01], [6.015, 2.835, 4.01], [4.01, 9.924, 4.01], [6.015, 8.506, 4.01], [4.01, 4.253, 4.01], [4.01, 5.671, 6.015], [2.005, 1.418, 6.015], [4.01, 0.0, 6.015], [2.005, 7.088, 6.015], [0.0, 5.671, 6.015], [6.015, 1.418, 6.015], [0.0, 0.0, 6.015], [6.015, 7.088, 6.015], [4.012, 4.187, 7.937], [7.986, 4.227, 7.989], [4.02, 9.912, 8.062], [8.022, 9.97, 8.09], [1.961, 2.858, 7.964], [6.057, 8.539, 8.024], [1.998, 8.543, 8.038], [6.006, 2.787, 8.031], [4.116, 5.773, 9.725], [0.077, 5.648, 9.946], [3.938, 11.391, 10.014], [1.917, 1.413, 9.94], [6.126, 7.115, 10.028], [2.074, 7.066, 10.039], [7.901, 11.353, 10.151], [5.927, 1.474, 10.128], [4.404, 4.668, 11.89], [0.288, 4.324, 12.09], [2.128, 2.533, 12.056], [5.402, 2.47, 12.39], [5.816, 7.397, 12.5], [7.762, 10.284, 12.524], [2.237, 6.975, 12.516], [3.447, 10.848, 12.529], [2.528, 4.524, 13.091], [6.354, 4.804, 13.173], [1.186, 0.748, 13.201], [5.64, 11.577, 13.208], [0.11, 7.995, 13.2], [3.798, 8.617, 13.25], [3.508, 1.555, 13.825], [4.234, 6.158, 13.844], [1.695, 9.816, 13.903], [7.196, 2.323, 13.875], [6.106, 9.289, 13.958], [0.609, 5.666, 13.954], [1.404, 2.933, 14.68], [4.707, 3.719, 14.662], [7.547, 11.253, 14.752], [6.598, 6.792, 14.751], [2.118, 7.511, 14.805], [4.031, 10.535, 14.813], [5.46, 1.319, 15.42], [7.211, 4.305, 15.465], [0.03, 8.816, 15.516], [4.554, 8.1, 15.512], [1.916, 0.53, 15.514], [2.647, 5.07, 15.512], [5.057, 5.649, 16.242], [3.289, 2.571, 16.238], [7.816, 1.885, 16.263], [5.958, 10.182, 16.3], [2.431, 9.455, 16.307], [0.54, 6.385, 16.305], [3.866, 11.49, 17.07], [6.489, 7.685, 17.085], [1.15, 3.892, 17.034], [0.3, 10.809, 17.075], [2.95, 7.025, 17.089], [5.627, 3.252, 17.026], [6.212, 0.787, 17.833], [0.852, 8.334, 17.862], [3.513, 4.536, 17.839], [4.362, 9.057, 17.858], [7.003, 5.259, 17.834], [1.701, 1.489, 17.846], [6.775, 9.667, 18.641], [1.409, 5.864, 18.634], [4.096, 2.102, 18.625], [7.568, 2.841, 18.623], [2.249, 10.413, 18.638], [4.893, 6.61, 18.629], [4.657, 11.016, 19.412], [7.314, 7.22, 19.408], [1.958, 3.443, 19.405], [0.132, 0.4, 19.411], [2.796, 7.956, 19.416], [5.458, 4.166, 19.4], [6.044, 1.689, 20.194], [0.706, 9.264, 20.202], [3.359, 5.47, 20.196], [2.507, 1.04, 20.206], [5.173, 8.595, 20.194], [7.833, 4.807, 20.19], [0.39, 2.329, 20.988], [3.079, 9.906, 20.989], [5.735, 6.107, 20.976], [6.576, 10.63, 20.988], [1.217, 6.841, 20.98], [3.887, 3.058, 20.984], [0.971, 11.235, 21.772], [3.638, 7.451, 21.759], [6.296, 3.655, 21.755], [1.762, 4.398, 21.76], [4.449, 0.634, 21.773], [7.12, 8.194, 21.747], [6.845, 1.243, 22.566], [1.529, 8.803, 22.546], [4.167, 5.014, 22.545], [2.334, 1.958, 22.558], [5.018, 9.53, 22.547], [7.684, 5.725, 22.531], [0.212, 3.252, 23.33], [2.924, 10.822, 23.354], [5.586, 7.032, 23.306], [4.685, 2.597, 23.338], [7.387, 10.167, 23.324], [2.047, 6.37, 23.306]]}, "structure_relaxed_in_r2scan": {"lattice_angstrom": [[8.019, 0.0, 0.0], [0.0, 11.341, 0.0], [2.477, -3.875, 40.393]], "species": ["Ni", "Ni", "Ni", "Ni", "Ni", "Ni", "Mo", "Mo", "Mo", "Mo", "Mo", "Mo", "Ni", "Ni", "Ni", "Ni", "Ni", "Ni", "Ni", "Ni", "Ni", "Ni", "Ni", "Ni", "Ni", "Ni", "Ni", "Ni", "Ni", "Ni", "Ga", "As", "Ga", "As", "Ga", "Ga", "As", "As", "As", "As", "As", "As", "Ga", "Ga", "Ga", "Ga", "Ga", "Ga", "Ga", "Ga", "As", "As", "As", "As", "Ga", "As", "Ga", "As", "Ga", "As", "Ga", "As", "Ga", "As", "Ga", "As", "Ga", "As", "Ga", "As", "Ga", "As", "Ga", "As", "Ga", "As", "Ga", "As", "Ga", "As", "Ga", "As", "Ga", "As", "Ga", "As", "Ga", "As", "Ga", "As", "Ga", "As", "Ga", "As", "Ga", "As", "Ga", "As", "Ga", "As", "Ga", "As", "Ga", "As", "Ga", "As", "Ga", "As", "Ga", "As", "As", "As", "As", "As", "Ga", "Ga", "Ga", "Ga", "Ga", "Ga", "Ga", "As", "As", "As", "Ga", "As", "As", "As", "Ga", "Ga", "Ga", "As", "Ga", "As", "Ni", "Ni", "Ni", "Ni", "Ni", "Ni", "Ni", "Ni", "Ni", "Ni", "Ni", "Ni", "Ni", "Ni", "Ni", "Ni", "Ni", "Ni", "Mo", "Mo", "Mo", "Mo", "Mo", "Mo", "Ni", "Ni", "Ni", "Ni", "Ni", "Ni", "Ni", "Ni", "Ni", "Ni", "Ni", "Ni", "Ni", "Ni", "Ni", "Ni", "Ni", "Ni", "Mo", "Mo", "Mo", "Mo", "Mo", "Mo", "Ni", "Ni", "Ni", "Ni", "Ni", "Ni", "Ni", "Ni", "Ni", "Ni", "Ni", "Ni", "Ni", "Ni", "Ni", "Ni", "Ni", "Ni", "Mo", "Mo", "Mo", "Mo", "Mo", "Mo", "Ni", "Ni", "Ni", "Ni", "Ni", "Ni", "Ni", "Ni", "Ni", "Ni", "Ni", "Ni"], "cartesian_positions_angstrom": [[5.507, 11.573, -16.356], [3.649, 8.488, -16.335], [0.104, 7.8, -16.282], [6.326, 4.736, -16.278], [1.012, 0.948, -16.283], [2.799, 4.034, -16.266], [3.408, 1.561, -15.541], [1.531, 9.857, -15.541], [6.864, 2.311, -15.512], [6.025, 9.113, -15.518], [0.689, 5.313, -15.461], [4.124, 6.082, -15.476], [7.462, 11.12, -14.828], [3.937, 10.436, -14.816], [4.763, 3.642, -14.78], [2.03, 7.469, -14.791], [6.517, 6.716, -14.756], [1.301, 2.895, -14.699], [5.426, 1.036, -14.028], [4.338, 8.118, -13.955], [6.999, 4.302, -13.897], [7.972, 8.712, -13.922], [2.605, 4.939, -13.816], [1.866, 0.526, -13.865], [7.74, 1.622, -13.303], [0.443, 6.354, -13.267], [3.535, 2.288, -13.206], [4.92, 5.724, -13.224], [5.934, 10.067, -13.213], [2.286, 9.486, -13.187], [2.668, 7.108, -12.541], [3.868, 11.173, -12.591], [6.223, 7.734, -12.531], [0.199, 10.61, -12.542], [5.856, 2.731, -12.33], [1.595, 2.478, -12.052], [0.22, 4.451, -11.996], [3.876, 4.185, -11.881], [6.05, 1.506, -10.097], [2.046, 7.075, -10.075], [6.0, 7.082, -10.096], [1.912, 1.405, -9.89], [7.961, 11.307, -10.048], [4.003, 11.504, -10.036], [8.008, 5.73, -9.907], [4.006, 5.634, -9.867], [2.049, 8.528, -8.06], [6.015, 8.493, -8.06], [6.038, 2.801, -8.023], [1.98, 2.863, -7.964], [4.038, 9.957, -8.089], [8.017, 9.887, -8.045], [8.005, 4.253, -7.977], [4.03, 4.191, -7.939], [0.0, 0.0, -6.015], [6.015, 7.088, -6.015], [0.0, 5.671, -6.015], [6.015, 1.418, -6.015], [4.01, 0.0, -6.015], [2.005, 7.088, -6.015], [4.01, 5.671, -6.015], [2.005, 1.418, -6.015], [2.005, 2.835, -4.01], [0.0, 9.924, -4.01], [2.005, 8.506, -4.01], [0.0, 4.253, -4.01], [6.015, 2.835, -4.01], [4.01, 9.924, -4.01], [6.015, 8.506, -4.01], [4.01, 4.253, -4.01], [4.01, 5.671, -2.005], [2.005, 1.418, -2.005], [4.01, 11.341, -2.005], [2.005, 7.088, -2.005], [8.019, 5.671, -2.005], [6.015, 1.418, -2.005], [8.019, 11.341, -2.005], [6.015, 7.088, -2.005], [6.015, 8.506, 0.0], [4.01, 4.253, 0.0], [6.015, 2.835, 0.0], [4.01, 9.924, 0.0], [2.005, 8.506, 0.0], [0.0, 4.253, 0.0], [2.005, 2.835, 0.0], [0.0, 9.924, 0.0], [0.0, 0.0, 2.005], [6.015, 7.088, 2.005], [0.0, 5.671, 2.005], [6.015, 1.418, 2.005], [4.01, 0.0, 2.005], [2.005, 7.088, 2.005], [4.01, 5.671, 2.005], [2.005, 1.418, 2.005], [2.005, 2.835, 4.01], [0.0, 9.924, 4.01], [2.005, 8.506, 4.01], [0.0, 4.253, 4.01], [6.015, 2.835, 4.01], [4.01, 9.924, 4.01], [6.015, 8.506, 4.01], [4.01, 4.253, 4.01], [4.01, 5.671, 6.015], [2.005, 1.418, 6.015], [4.01, 0.0, 6.015], [2.005, 7.088, 6.015], [0.0, 5.671, 6.015], [6.015, 1.418, 6.015], [0.0, 0.0, 6.015], [6.015, 7.088, 6.015], [4.026, 4.188, 7.938], [7.991, 4.233, 7.992], [4.022, 9.91, 8.063], [8.026, 9.97, 8.083], [1.97, 2.862, 7.968], [6.061, 8.532, 8.035], [1.996, 8.533, 8.05], [6.023, 2.785, 8.031], [4.125, 5.764, 9.746], [0.066, 5.595, 10.013], [3.962, 11.39, 10.03], [1.943, 1.42, 9.931], [6.137, 7.105, 10.033], [2.06, 7.024, 10.013], [7.936, 11.351, 10.169], [5.956, 1.464, 10.105], [4.364, 4.619, 11.894], [0.255, 4.219, 12.142], [2.157, 2.546, 12.064], [5.411, 2.461, 12.366], [5.783, 7.418, 12.505], [7.744, 10.293, 12.539], [2.205, 7.006, 12.498], [3.414, 10.857, 12.533], [2.489, 4.573, 13.084], [6.314, 4.816, 13.185], [1.21, 0.732, 13.167], [5.628, 11.584, 13.206], [0.071, 7.993, 13.188], [3.778, 8.625, 13.24], [3.501, 1.546, 13.834], [4.214, 6.159, 13.848], [1.671, 9.805, 13.916], [7.211, 2.329, 13.85], [6.088, 9.296, 13.969], [0.586, 5.67, 13.952], [1.408, 2.958, 14.678], [4.713, 3.712, 14.675], [7.559, 11.277, 14.748], [6.6, 6.789, 14.76], [2.121, 7.507, 14.798], [4.029, 10.549, 14.814], [5.457, 1.33, 15.414], [7.221, 4.301, 15.457], [0.029, 8.817, 15.502], [4.544, 8.097, 15.5], [1.902, 0.535, 15.506], [2.644, 5.065, 15.498], [5.045, 5.659, 16.241], [3.288, 2.557, 16.242], [7.798, 1.899, 16.267], [5.962, 10.171, 16.297], [2.419, 9.459, 16.309], [0.54, 6.371, 16.309], [3.867, 11.478, 17.059], [6.474, 7.68, 17.071], [1.14, 3.896, 17.03], [0.29, 10.811, 17.067], [2.931, 7.03, 17.083], [5.622, 3.247, 17.019], [6.211, 0.787, 17.818], [0.847, 8.338, 17.843], [3.512, 4.54, 17.826], [4.361, 9.058, 17.842], [7.002, 5.255, 17.816], [1.704, 1.49, 17.833], [6.777, 9.655, 18.628], [1.421, 5.861, 18.625], [4.102, 2.095, 18.613], [7.56, 2.847, 18.613], [2.244, 10.427, 18.621], [4.888, 6.621, 18.612], [4.652, 11.016, 19.403], [7.311, 7.218, 19.399], [1.954, 3.445, 19.398], [0.131, 0.394, 19.402], [2.796, 7.951, 19.411], [5.458, 4.161, 19.391], [6.046, 1.694, 20.179], [0.707, 9.272, 20.19], [3.369, 5.475, 20.183], [2.509, 1.049, 20.2], [5.178, 8.594, 20.183], [7.842, 4.798, 20.175], [0.402, 2.339, 20.972], [3.087, 9.917, 20.972], [5.748, 6.114, 20.959], [6.589, 10.64, 20.969], [1.232, 6.847, 20.967], [3.903, 3.064, 20.968], [0.991, 11.237, 21.761], [3.656, 7.449, 21.758], [6.31, 3.65, 21.744], [1.762, 4.412, 21.748], [4.451, 0.648, 21.759], [7.126, 8.21, 21.732], [6.852, 1.252, 22.557], [1.543, 8.815, 22.536], [4.177, 5.019, 22.532], [2.345, 1.967, 22.556], [5.031, 9.54, 22.535], [7.697, 5.729, 22.52], [0.232, 3.265, 23.314], [2.942, 10.838, 23.341], [5.614, 7.035, 23.288], [4.681, 2.617, 23.321], [7.406, 10.179, 23.296], [2.06, 6.381, 23.292]]}}, {"contact_face": "(010)", "contact_strains_percent": [3.6, -1.5], "area_angstrom2": 113.7, "formula": "As66Ga65Mo30Ni104", "electron_barrier_eV": 0.51, "hole_barrier_eV": 0.71, "interface_energy_J_per_m2": 0.96, "rough_electron_barriers_at_the_semiconductors_upper_and_lower_faces_from_the_field_in_its_middle_eV": [0.56, 0.46], "k_mesh": [4, 2, 1], "largest_force_eV_per_angstrom": 0.047, "relaxation_settled": true, "thickest_mixed_layer_angstrom": 1.3, "contact_atoms": 134, "contact_atoms_over_3.6_angstrom_from_the_semiconductors": 81, "structure_from_the_learned_potential": {"lattice_angstrom": [[-8.019, 5.671, 0.0], [-4.01, -11.341, 0.0], [-3.288, 3.368, 39.493]], "species": ["Ni", "Ni", "Ni", "Ni", "Ni", "Ni", "Ni", "Ni", "Ni", "Ni", "Ni", "Ni", "Mo", "Mo", "Ni", "Ni", "Ni", "Ni", "Mo", "Mo", "Mo", "Ni", "Mo", "Ni", "Ni", "Ni", "Ni", "Ni", "Ni", "Ni", "Ni", "Ni", "Ni", "Ni", "Ni", "Ni", "As", "Ga", "As", "Ga", "Ga", "As", "Ga", "As", "Ni", "As", "Ga", "As", "As", "As", "As", "As", "Ga", "As", "Ga", "Ga", "Ga", "Ga", "Ga", "Ga", "Ga", "Ga", "Ga", "As", "As", "As", "As", "As", "Ga", "As", "Ga", "As", "Ga", "As", "Ga", "As", "Ga", "As", "Ga", "As", "Ga", "As", "Ga", "As", "Ga", "As", "Ga", "As", "Ga", "As", "Ga", "As", "Ga", "As", "Ga", "As", "Ga", "As", "Ga", "As", "Ga", "As", "Ga", "As", "Ga", "As", "Ga", "As", "Ga", "As", "Ga", "As", "Ga", "As", "Ga", "As", "Ga", "As", "Ga", "As", "Ga", "As", "Ga", "As", "Ga", "As", "Ga", "As", "Ga", "As", "Ga", "As", "Ga", "As", "Ga", "As", "Ga", "As", "As", "As", "As", "As", "Ga", "As", "Ga", "Ga", "Ga", "Ga", "Ga", "Ga", "Ga", "Ga", "As", "As", "As", "Ga", "As", "As", "As", "As", "Ga", "Ni", "Ni", "As", "As", "Ga", "As", "Ga", "Ga", "Ni", "Ni", "Ni", "Ga", "Ni", "Ni", "Ni", "Ni", "Ni", "Ni", "Ni", "Ni", "Ni", "Mo", "Mo", "Ni", "Ni", "Ni", "Mo", "Ni", "Ni", "Mo", "Mo", "Mo", "Ni", "Ni", "Ni", "Ni", "Ni", "Ni", "Ni", "Ni", "Ni", "Ni", "Ni", "Ni", "Ni", "Ni", "Ni", "Ni", "Ni", "Ni", "Mo", "Mo", "Mo", "Mo", "Mo", "Mo", "Ni", "Ni", "Ni", "Ni", "Ni", "Ni", "Ni", "Ni", "Ni", "Ni", "Ni", "Ni", "Mo", "Mo", "Mo", "Mo", "Mo", "Mo", "Ni", "Ni", "Ni", "Ni", "Ni", "Ni", "Ni", "Ni", "Ni", "Ni", "Ni", "Ni", "Ni", "Ni", "Ni", "Ni", "Ni", "Ni", "Ni", "Ni", "Ni", "Ni", "Ni", "Ni", "Mo", "Mo", "Mo", "Mo", "Mo", "Mo"], "cartesian_positions_angstrom": [[-5.366, -3.831, -16.11], [-3.071, -5.135, -16.103], [-5.089, -1.332, -16.091], [-3.369, 1.864, -16.061], [-7.096, 2.459, -16.036], [-1.071, 0.55, -16.051], [-9.07, -3.225, -16.037], [-1.343, -1.911, -16.055], [-7.368, -0.023, -16.034], [-9.365, -5.707, -16.015], [-3.31, -7.602, -16.035], [-7.083, -7.013, -16.014], [-3.355, -2.897, -14.931], [-5.306, -8.573, -14.87], [-5.02, -6.062, -14.869], [-3.098, -0.358, -14.864], [-9.119, 1.529, -14.84], [-7.03, -2.235, -14.842], [-7.37, 4.737, -14.81], [-7.354, -4.772, -14.793], [-9.334, -0.966, -14.811], [-11.062, -4.12, -14.76], [-5.406, 0.912, -14.752], [-5.084, 3.437, -14.694], [-5.293, -3.913, -13.659], [-7.282, 2.545, -13.62], [-3.344, 1.91, -13.611], [-5.063, -1.351, -13.616], [-3.027, -5.112, -13.613], [-8.938, -3.192, -13.586], [-1.082, 0.566, -13.556], [-6.84, -7.01, -13.536], [-9.367, -5.679, -13.511], [-1.546, -1.88, -13.526], [-7.351, -0.054, -13.459], [-3.383, -7.616, -13.455], [-3.328, -0.132, -12.538], [-9.082, 1.597, -12.415], [-4.917, -6.017, -12.439], [-6.824, -2.488, -12.408], [-10.759, -4.015, -12.328], [-3.566, -2.879, -12.383], [-5.485, 1.97, -12.292], [-7.697, 4.559, -12.273], [-7.184, -4.905, -12.255], [-9.307, -1.238, -12.246], [-5.478, -8.775, -12.182], [-8.397, -7.024, -11.905], [-6.164, -3.994, -10.128], [-1.908, -4.313, -10.05], [-5.988, 1.249, -10.018], [-10.115, -4.248, -9.947], [-4.135, -5.43, -10.05], [-1.844, 1.539, -9.946], [-3.834, 0.108, -9.994], [-8.051, -0.181, -10.029], [-8.06, -5.551, -9.882], [-7.994, 5.615, -9.881], [-5.978, 2.778, -8.052], [-1.981, -2.879, -8.034], [-10.117, -2.784, -7.993], [-6.041, -2.801, -7.989], [-5.963, -8.433, -7.95], [-3.961, -1.446, -8.083], [-4.038, -6.969, -8.084], [-8.011, -7.099, -8.008], [-8.0, 4.156, -7.978], [-8.054, -1.472, -7.983], [-4.01, 0.0, -6.015], [-6.015, -4.253, -6.015], [-8.019, -5.671, -6.015], [-6.015, 1.418, -6.015], [-4.01, -11.341, -6.015], [-2.005, -4.253, -6.015], [-4.01, -5.671, -6.015], [-2.005, 1.418, -6.015], [-8.019, 0.0, -6.015], [-10.024, -4.253, -6.015], [-6.015, -8.506, -4.01], [-4.01, -1.418, -4.01], [-6.015, -2.835, -4.01], [-8.019, -7.088, -4.01], [-10.024, -2.835, -4.01], [-8.019, 4.253, -4.01], [-2.005, -2.835, -4.01], [-4.01, -7.088, -4.01], [-6.015, 2.835, -4.01], [-8.019, -1.418, -4.01], [-4.01, -5.671, -2.005], [-2.005, 1.418, -2.005], [-4.01, 0.0, -2.005], [-6.015, -4.253, -2.005], [-8.019, 0.0, -2.005], [-10.024, -4.253, -2.005], [0.0, 0.0, -2.005], [-2.005, -4.253, -2.005], [-8.019, -5.671, -2.005], [-6.015, 1.418, -2.005], [-2.005, -2.835, 0.0], [-4.01, -7.088, 0.0], [-6.015, -8.506, 0.0], [-4.01, -1.418, 0.0], [-6.015, 2.835, 0.0], [-8.019, -1.418, 0.0], [-10.024, -2.835, 0.0], [-8.019, 4.253, 0.0], [-6.015, -2.835, 0.0], [-8.019, -7.088, 0.0], [0.0, 0.0, 2.005], [-2.005, -4.253, 2.005], [-4.01, -5.671, 2.005], [-6.015, -9.924, 2.005], [-8.019, -5.671, 2.005], [-6.015, 1.418, 2.005], [-8.019, 0.0, 2.005], [-10.024, -4.253, 2.005], [-4.01, 0.0, 2.005], [-6.015, -4.253, 2.005], [-10.024, -2.835, 4.01], [-8.019, 4.253, 4.01], [-2.005, -2.835, 4.01], [-4.01, -7.088, 4.01], [-6.015, -2.835, 4.01], [-8.019, -7.088, 4.01], [-6.015, 2.835, 4.01], [-8.019, -1.418, 4.01], [-6.015, -8.506, 4.01], [-4.01, -1.418, 4.01], [-8.019, 0.0, 6.015], [-10.024, -4.253, 6.015], [0.0, 0.0, 6.015], [-2.005, -4.253, 6.015], [-4.01, 0.0, 6.015], [-6.015, -4.253, 6.015], [-8.019, -5.671, 6.015], [-6.015, 1.418, 6.015], [-4.01, -5.671, 6.015], [-2.005, 1.418, 6.015], [-4.017, -7.243, 7.871], [-8.001, -1.452, 7.989], [-3.971, -1.387, 8.028], [-8.029, -7.04, 8.089], [-5.956, -2.741, 7.904], [-8.056, 4.289, 8.1], [-6.058, 2.903, 8.004], [-6.077, -8.516, 8.008], [-1.999, -2.855, 8.066], [-9.993, -2.911, 8.084], [-4.083, -5.754, 9.7], [-4.057, 0.104, 9.95], [-7.974, -5.369, 9.93], [-7.974, -0.087, 9.991], [-5.837, -4.089, 9.871], [-2.033, -4.488, 9.977], [-2.042, 1.449, 10.049], [-8.038, 5.69, 10.149], [-6.059, 1.528, 10.088], [-10.069, -4.139, 10.256], [-4.901, -6.774, 11.839], [-8.007, -1.719, 11.987], [-4.943, -3.42, 12.126], [-6.647, 0.393, 12.222], [-8.716, -3.926, 12.226], [-7.416, -5.98, 12.282], [-0.667, -1.269, 12.305], [-6.452, -9.03, 12.308], [-4.301, -0.696, 12.363], [-6.13, 2.78, 12.373], [-2.225, -4.477, 12.408], [-2.712, -2.303, 13.438], [-8.288, 2.204, 13.463], [-6.234, -1.706, 13.473], [-10.624, -3.692, 13.472], [-10.594, -6.201, 13.501], [-4.528, 1.357, 13.557], [-2.321, 0.13, 13.58], [-4.278, -5.436, 13.564], [-8.332, -7.546, 13.576], [-8.674, -0.284, 13.6], [-6.622, -4.185, 13.618], [-4.552, -7.992, 13.66], [-8.439, -2.638, 14.557], [-8.616, -5.214, 14.714], [-6.629, 0.55, 14.742], [-6.34, -6.454, 14.742], [-4.388, -10.25, 14.763], [-2.326, -4.466, 14.786], [-0.6, -1.37, 14.826], [-6.307, 3.007, 14.803], [-4.338, -0.767, 14.809], [-2.61, -6.966, 14.816], [-4.618, -3.253, 14.821], [-6.599, -8.978, 14.872], [-6.389, -1.735, 15.955], [-8.345, 2.046, 15.994], [-10.362, -3.629, 15.982], [-10.642, -6.104, 16.012], [-2.61, -2.313, 16.023], [-4.358, -5.506, 16.01], [-4.63, 1.447, 16.044], [-8.354, -7.415, 16.036], [-8.62, -0.432, 16.026], [-2.352, 0.135, 16.064], [-6.651, -4.223, 16.031], [-4.62, -8.003, 16.07], [-6.637, 0.466, 17.238], [-8.65, -5.199, 17.224], [-4.644, -3.317, 17.253], [-0.613, -1.422, 17.287], [-6.636, -8.984, 17.297], [-2.622, -7.095, 17.242], [-8.394, -2.705, 17.149], [-6.372, 2.979, 17.243], [-6.379, -6.47, 17.226], [-2.365, -4.582, 17.235], [-4.392, -0.816, 17.248], [-4.364, -10.256, 17.243], [-8.641, -0.452, 18.474], [-10.639, -6.108, 18.489], [-6.644, -4.228, 18.487], [-2.623, -2.334, 18.492], [-4.626, 1.445, 18.495], [-4.622, -8.004, 18.515], [-6.384, -1.757, 18.458], [-8.364, -7.41, 18.504], [-4.362, -5.53, 18.494], [-8.374, 2.03, 18.485], [-2.354, 0.141, 18.519], [-10.377, -3.635, 18.483], [-6.62, 0.503, 19.695], [-8.624, -5.16, 19.719], [-4.618, -3.278, 19.726], [-0.604, -1.376, 19.75], [-6.612, -8.941, 19.75], [-2.611, -7.059, 19.738], [-8.374, -2.666, 19.687], [-6.358, 3.016, 19.719], [-6.359, -6.436, 19.738], [-2.355, -4.553, 19.721], [-4.356, -0.773, 19.729], [-4.354, -10.218, 19.75], [-6.372, -1.759, 20.926], [-8.366, -7.416, 20.963], [-4.364, -5.536, 20.965], [-8.376, 2.034, 20.94], [-2.352, 0.143, 20.978], [-10.385, -3.645, 20.971], [-8.645, -0.455, 20.942], [-10.652, -6.114, 20.971], [-6.632, -4.233, 20.974], [-2.624, -2.336, 20.975], [-4.624, 1.446, 20.967], [-4.63, -8.013, 20.998], [-6.643, 0.462, 22.131], [-8.647, -5.215, 22.2], [-4.624, -3.32, 22.191], [-0.637, -1.42, 22.236], [-6.634, -8.986, 22.213], [-2.636, -7.108, 22.212], [-8.392, -2.716, 22.179], [-6.389, 2.978, 22.186], [-6.372, -6.482, 22.242], [-2.372, -4.591, 22.205], [-4.375, -0.808, 22.205], [-4.378, -10.261, 22.281]]}, "structure_relaxed_in_r2scan": {"lattice_angstrom": [[-8.019, 5.671, 0.0], [-4.01, -11.341, 0.0], [-3.279, 3.378, 39.482]], "species": ["Ni", "Ni", "Ni", "Ni", "Ni", "Ni", "Ni", "Ni", "Ni", "Ni", "Ni", "Ni", "Mo", "Mo", "Ni", "Ni", "Ni", "Ni", "Mo", "Mo", "Mo", "Ni", "Mo", "Ni", "Ni", "Ni", "Ni", "Ni", "Ni", "Ni", "Ni", "Ni", "Ni", "Ni", "Ni", "Ni", "As", "Ga", "As", "Ga", "Ga", "As", "Ga", "As", "Ni", "As", "Ga", "As", "As", "As", "As", "As", "Ga", "As", "Ga", "Ga", "Ga", "Ga", "Ga", "Ga", "Ga", "Ga", "Ga", "As", "As", "As", "As", "As", "Ga", "As", "Ga", "As", "Ga", "As", "Ga", "As", "Ga", "As", "Ga", "As", "Ga", "As", "Ga", "As", "Ga", "As", "Ga", "As", "Ga", "As", "Ga", "As", "Ga", "As", "Ga", "As", "Ga", "As", "Ga", "As", "Ga", "As", "Ga", "As", "Ga", "As", "Ga", "As", "Ga", "As", "Ga", "As", "Ga", "As", "Ga", "As", "Ga", "As", "Ga", "As", "Ga", "As", "Ga", "As", "Ga", "As", "Ga", "As", "Ga", "As", "Ga", "As", "Ga", "As", "Ga", "As", "Ga", "As", "As", "As", "As", "As", "Ga", "As", "Ga", "Ga", "Ga", "Ga", "Ga", "Ga", "Ga", "Ga", "As", "As", "As", "Ga", "As", "As", "As", "As", "Ga", "Ni", "Ni", "As", "As", "Ga", "As", "Ga", "Ga", "Ni", "Ni", "Ni", "Ga", "Ni", "Ni", "Ni", "Ni", "Ni", "Ni", "Ni", "Ni", "Ni", "Mo", "Mo", "Ni", "Ni", "Ni", "Mo", "Ni", "Ni", "Mo", "Mo", "Mo", "Ni", "Ni", "Ni", "Ni", "Ni", "Ni", "Ni", "Ni", "Ni", "Ni", "Ni", "Ni", "Ni", "Ni", "Ni", "Ni", "Ni", "Ni", "Mo", "Mo", "Mo", "Mo", "Mo", "Mo", "Ni", "Ni", "Ni", "Ni", "Ni", "Ni", "Ni", "Ni", "Ni", "Ni", "Ni", "Ni", "Mo", "Mo", "Mo", "Mo", "Mo", "Mo", "Ni", "Ni", "Ni", "Ni", "Ni", "Ni", "Ni", "Ni", "Ni", "Ni", "Ni", "Ni", "Ni", "Ni", "Ni", "Ni", "Ni", "Ni", "Ni", "Ni", "Ni", "Ni", "Ni", "Ni", "Mo", "Mo", "Mo", "Mo", "Mo", "Mo"], "cartesian_positions_angstrom": [[-5.379, -3.845, -16.107], [-3.067, -5.135, -16.09], [-5.094, -1.337, -16.09], [-3.382, 1.856, -16.064], [-7.093, 2.45, -16.028], [-1.076, 0.545, -16.044], [-9.07, -3.236, -16.025], [-1.361, -1.924, -16.045], [-7.382, -0.031, -16.027], [-9.386, -5.715, -16.024], [-3.329, -7.61, -16.051], [-7.082, -7.011, -15.997], [-3.368, -2.906, -14.918], [-5.32, -8.572, -14.88], [-5.019, -6.066, -14.864], [-3.114, -0.368, -14.87], [-9.119, 1.522, -14.84], [-7.033, -2.242, -14.848], [-7.385, 4.732, -14.822], [-7.361, -4.781, -14.789], [-9.35, -0.984, -14.848], [-11.09, -4.115, -14.758], [-5.403, 0.904, -14.744], [-5.092, 3.445, -14.689], [-5.296, -3.926, -13.65], [-7.282, 2.555, -13.607], [-3.338, 1.921, -13.602], [-5.066, -1.379, -13.609], [-2.994, -5.12, -13.56], [-8.926, -3.162, -13.563], [-1.103, 0.563, -13.539], [-6.841, -6.993, -13.48], [-9.4, -5.65, -13.509], [-1.54, -1.887, -13.519], [-7.366, -0.064, -13.461], [-3.389, -7.616, -13.455], [-3.371, -0.118, -12.547], [-9.073, 1.622, -12.405], [-4.904, -6.048, -12.422], [-6.834, -2.458, -12.398], [-10.746, -3.967, -12.313], [-3.561, -2.892, -12.386], [-5.478, 1.989, -12.293], [-7.684, 4.617, -12.287], [-7.208, -4.86, -12.267], [-9.326, -1.182, -12.262], [-5.448, -8.764, -12.189], [-8.451, -7.01, -11.906], [-6.147, -3.965, -10.141], [-1.898, -4.309, -10.032], [-5.989, 1.243, -10.017], [-10.112, -4.259, -9.933], [-4.13, -5.419, -10.061], [-1.841, 1.546, -9.953], [-3.829, 0.11, -9.994], [-8.044, -0.192, -10.013], [-8.045, -5.546, -9.907], [-7.996, 5.602, -9.885], [-5.967, 2.775, -8.064], [-1.977, -2.878, -8.031], [-10.116, -2.791, -7.995], [-6.032, -2.804, -7.996], [-5.961, -8.43, -7.955], [-3.957, -1.439, -8.068], [-4.029, -6.966, -8.08], [-8.005, -7.09, -8.012], [-7.996, 4.155, -7.967], [-8.053, -1.48, -7.962], [-4.01, 0.0, -6.015], [-6.015, -4.253, -6.015], [-8.019, -5.671, -6.015], [-6.015, 1.418, -6.015], [-4.01, -11.341, -6.015], [-2.005, -4.253, -6.015], [-4.01, -5.671, -6.015], [-2.005, 1.418, -6.015], [-8.019, 0.0, -6.015], [-10.024, -4.253, -6.015], [-6.015, -8.506, -4.01], [-4.01, -1.418, -4.01], [-6.015, -2.835, -4.01], [-8.019, -7.088, -4.01], [-10.024, -2.835, -4.01], [-8.019, 4.253, -4.01], [-2.005, -2.835, -4.01], [-4.01, -7.088, -4.01], [-6.015, 2.835, -4.01], [-8.019, -1.418, -4.01], [-4.01, -5.671, -2.005], [-2.005, 1.418, -2.005], [-4.01, 0.0, -2.005], [-6.015, -4.253, -2.005], [-8.019, 0.0, -2.005], [-10.024, -4.253, -2.005], [0.0, 0.0, -2.005], [-2.005, -4.253, -2.005], [-8.019, -5.671, -2.005], [-6.015, 1.418, -2.005], [-2.005, -2.835, 0.0], [-4.01, -7.088, 0.0], [-6.015, -8.506, 0.0], [-4.01, -1.418, 0.0], [-6.015, 2.835, 0.0], [-8.019, -1.418, 0.0], [-10.024, -2.835, 0.0], [-8.019, 4.253, 0.0], [-6.015, -2.835, 0.0], [-8.019, -7.088, 0.0], [0.0, 0.0, 2.005], [-2.005, -4.253, 2.005], [-4.01, -5.671, 2.005], [-6.015, -9.924, 2.005], [-8.019, -5.671, 2.005], [-6.015, 1.418, 2.005], [-8.019, 0.0, 2.005], [-10.024, -4.253, 2.005], [-4.01, 0.0, 2.005], [-6.015, -4.253, 2.005], [-10.024, -2.835, 4.01], [-8.019, 4.253, 4.01], [-2.005, -2.835, 4.01], [-4.01, -7.088, 4.01], [-6.015, -2.835, 4.01], [-8.019, -7.088, 4.01], [-6.015, 2.835, 4.01], [-8.019, -1.418, 4.01], [-6.015, -8.506, 4.01], [-4.01, -1.418, 4.01], [-8.019, 0.0, 6.015], [-10.024, -4.253, 6.015], [0.0, 0.0, 6.015], [-2.005, -4.253, 6.015], [-4.01, 0.0, 6.015], [-6.015, -4.253, 6.015], [-8.019, -5.671, 6.015], [-6.015, 1.418, 6.015], [-4.01, -5.671, 6.015], [-2.005, 1.418, 6.015], [-4.006, -7.248, 7.864], [-7.991, -1.444, 7.982], [-3.964, -1.387, 8.019], [-8.017, -7.045, 8.071], [-5.95, -2.74, 7.908], [-8.05, 4.295, 8.09], [-6.054, 2.9, 8.01], [-6.066, -8.524, 8.017], [-1.992, -2.86, 8.074], [-9.978, -2.913, 8.095], [-4.077, -5.769, 9.71], [-4.055, 0.084, 9.974], [-7.964, -5.373, 9.92], [-7.953, -0.067, 9.994], [-5.823, -4.09, 9.874], [-2.026, -4.492, 9.963], [-2.036, 1.437, 10.051], [-8.023, 5.678, 10.168], [-6.033, 1.545, 10.091], [-10.053, -4.144, 10.253], [-4.938, -6.771, 11.836], [-8.047, -1.674, 11.981], [-4.942, -3.382, 12.13], [-6.675, 0.423, 12.242], [-8.707, -3.864, 12.217], [-7.463, -5.952, 12.289], [-0.662, -1.262, 12.308], [-6.465, -9.031, 12.306], [-4.301, -0.729, 12.365], [-6.122, 2.783, 12.368], [-2.244, -4.46, 12.403], [-2.71, -2.284, 13.422], [-8.302, 2.229, 13.446], [-6.261, -1.686, 13.45], [-10.618, -3.693, 13.474], [-10.628, -6.222, 13.506], [-4.515, 1.353, 13.555], [-2.305, 0.131, 13.567], [-4.278, -5.426, 13.549], [-8.33, -7.562, 13.56], [-8.7, -0.271, 13.602], [-6.62, -4.182, 13.61], [-4.556, -7.993, 13.657], [-8.45, -2.619, 14.59], [-8.615, -5.21, 14.691], [-6.626, 0.546, 14.749], [-6.354, -6.448, 14.745], [-4.387, -10.246, 14.769], [-2.333, -4.46, 14.789], [-0.608, -1.378, 14.843], [-6.305, 3.0, 14.803], [-4.337, -0.77, 14.808], [-2.621, -6.962, 14.8], [-4.613, -3.255, 14.823], [-6.6, -8.97, 14.873], [-6.384, -1.728, 15.958], [-8.338, 2.035, 15.986], [-10.364, -3.628, 15.986], [-10.648, -6.111, 16.001], [-2.616, -2.318, 16.041], [-4.352, -5.508, 16.008], [-4.639, 1.435, 16.054], [-8.359, -7.411, 16.038], [-8.628, -0.44, 16.03], [-2.344, 0.136, 16.057], [-6.658, -4.227, 16.025], [-4.636, -8.008, 16.075], [-6.65, 0.449, 17.252], [-8.661, -5.213, 17.224], [-4.655, -3.331, 17.262], [-0.631, -1.453, 17.29], [-6.66, -9.0, 17.297], [-2.633, -7.114, 17.242], [-8.385, -2.707, 17.147], [-6.374, 2.974, 17.232], [-6.378, -6.468, 17.212], [-2.369, -4.58, 17.221], [-4.392, -0.821, 17.233], [-4.37, -10.255, 17.235], [-8.656, -0.459, 18.468], [-10.654, -6.111, 18.47], [-6.655, -4.235, 18.477], [-2.639, -2.339, 18.496], [-4.644, 1.44, 18.489], [-4.642, -8.008, 18.506], [-6.371, -1.755, 18.475], [-8.349, -7.411, 18.509], [-4.35, -5.53, 18.501], [-8.358, 2.025, 18.496], [-2.34, 0.143, 18.525], [-10.368, -3.628, 18.486], [-6.614, 0.498, 19.7], [-8.622, -5.166, 19.706], [-4.614, -3.281, 19.726], [-0.597, -1.382, 19.744], [-6.614, -8.947, 19.747], [-2.609, -7.062, 19.731], [-8.353, -2.656, 19.689], [-6.336, 3.03, 19.715], [-6.338, -6.426, 19.732], [-2.338, -4.539, 19.72], [-4.336, -0.758, 19.731], [-4.338, -10.205, 19.746], [-6.361, -1.758, 20.917], [-8.351, -7.41, 20.944], [-4.351, -5.537, 20.948], [-8.364, 2.034, 20.929], [-2.334, 0.148, 20.963], [-10.374, -3.642, 20.95], [-8.664, -0.458, 20.944], [-10.665, -6.112, 20.963], [-6.65, -4.236, 20.966], [-2.63, -2.34, 20.979], [-4.64, 1.45, 20.967], [-4.642, -8.018, 20.99], [-6.658, 0.448, 22.124], [-8.664, -5.227, 22.177], [-4.643, -3.332, 22.174], [-0.639, -1.426, 22.216], [-6.649, -9.002, 22.203], [-2.651, -7.121, 22.19], [-8.389, -2.713, 22.195], [-6.387, 2.984, 22.187], [-6.374, -6.479, 22.245], [-2.367, -4.594, 22.21], [-4.37, -0.798, 22.203], [-4.37, -10.255, 22.291]]}}, {"contact_face": "(100)", "contact_strains_percent": [5.5, -2.0], "area_angstrom2": 91.0, "formula": "As56Ga58Mo26Ni84", "electron_barrier_eV": 0.46, "hole_barrier_eV": 0.76, "interface_energy_J_per_m2": 1.13, "rough_electron_barriers_at_the_semiconductors_upper_and_lower_faces_from_the_field_in_its_middle_eV": [0.66, 0.27], "k_mesh": [4, 2, 1], "largest_force_eV_per_angstrom": 0.083, "relaxation_settled": true, "thickest_mixed_layer_angstrom": 0.3, "contact_atoms": 110, "contact_atoms_over_3.6_angstrom_from_the_semiconductors": 69, "structure_from_the_learned_potential": {"lattice_angstrom": [[4.01, 5.671, 0.0], [-12.029, 5.671, 0.0], [-4.803, 0.193, 42.701]], "species": ["Mo", "Mo", "Mo", "Mo", "Ni", "Ni", "Ni", "Ni", "Ni", "Ni", "Ni", "Ni", "Ni", "Ni", "Ni", "Ni", "Ga", "Ni", "Ni", "Ni", "Ni", "Ni", "Ni", "Ni", "Mo", "Ni", "Mo", "Ni", "Ni", "Ni", "Ni", "Mo", "As", "Ga", "As", "As", "Ga", "Ga", "Ga", "As", "As", "Ga", "As", "As", "As", "Ga", "Ga", "Ga", "Ga", "Ga", "Ga", "Ga", "As", "As", "As", "As", "Ga", "As", "Ga", "As", "Ga", "As", "Ga", "As", "Ga", "As", "Ga", "As", "Ga", "As", "Ga", "As", "Ga", "As", "Ga", "As", "Ga", "As", "Ga", "As", "Ga", "As", "Ga", "As", "Ga", "As", "Ga", "As", "Ga", "As", "Ga", "As", "Ga", "As", "Ga", "As", "Ga", "As", "Ga", "As", "Ga", "As", "Ga", "As", "Ga", "As", "Ga", "As", "Ga", "As", "Ga", "As", "As", "As", "As", "As", "Ga", "Ga", "Ga", "Ga", "Ga", "Ga", "Ga", "As", "Ga", "As", "As", "As", "As", "As", "Ga", "Ga", "As", "Ga", "Ga", "As", "Ga", "As", "Ga", "As", "Ga", "Ga", "As", "As", "Ni", "Ni", "Ni", "Mo", "Ni", "Mo", "Ni", "Mo", "Ni", "Ni", "Ni", "Ni", "Ga", "Ni", "Ni", "Ni", "Ni", "Ni", "Ni", "Ni", "Ni", "Ni", "Ni", "Ni", "Mo", "Mo", "Ni", "Mo", "Ni", "Ni", "Ni", "Mo", "Ni", "Ni", "Ni", "Ni", "Ni", "Ni", "Ni", "Ni", "Mo", "Mo", "Mo", "Mo", "Ni", "Ni", "Ni", "Ni", "Ni", "Ni", "Ni", "Ni", "Ni", "Ni", "Ni", "Ni", "Ni", "Ni", "Ni", "Ni", "Mo", "Mo", "Mo", "Mo", "Ni", "Ni", "Ni", "Ni", "Ni", "Ni", "Ni", "Ni", "Mo", "Mo", "Mo", "Mo", "Ni", "Ni", "Ni", "Ni"], "cartesian_positions_angstrom": [[0.856, 3.197, -16.218], [-0.159, 7.418, -16.196], [-5.192, 5.966, -16.184], [-6.157, 10.278, -16.196], [-4.455, 8.479, -16.227], [-2.64, 6.636, -16.213], [-6.92, 7.817, -16.229], [1.63, 5.686, -16.232], [-5.916, 3.537, -16.197], [-9.397, 7.102, -16.213], [0.149, 0.73, -16.206], [-3.392, 4.219, -16.178], [-8.643, 9.602, -16.197], [-0.902, 4.943, -16.14], [-1.603, 2.469, -16.126], [-7.68, 5.288, -16.135], [-3.029, 8.075, -14.284], [-5.517, 7.37, -14.243], [0.704, 4.685, -14.251], [-4.468, 3.171, -14.22], [-10.394, 6.044, -14.199], [1.328, 7.091, -14.166], [-3.733, 5.688, -14.172], [-9.624, 8.566, -14.188], [-7.918, 6.707, -14.152], [-7.214, 9.195, -14.135], [3.12, 5.412, -14.148], [-0.065, 2.128, -14.05], [-1.216, 6.418, -14.046], [-4.774, 9.729, -14.03], [-6.193, 4.87, -13.986], [-1.954, 3.921, -13.964], [-0.39, 5.013, -12.333], [-10.384, 7.556, -12.271], [-7.804, 5.098, -12.274], [-3.823, 4.41, -12.236], [-5.997, 8.469, -12.229], [-1.312, 7.962, -12.218], [-1.564, 2.075, -12.171], [-8.46, 9.644, -12.114], [-5.939, 7.229, -10.063], [-3.984, 5.73, -10.113], [-2.006, 7.203, -10.011], [-10.155, 6.923, -9.957], [-1.946, 1.302, -9.936], [-0.046, 5.734, -9.978], [-7.965, 5.816, -9.946], [-8.08, 11.067, -9.993], [-10.079, 8.464, -8.016], [-2.005, 2.843, -8.006], [-5.962, 8.516, -7.99], [-1.977, 8.577, -7.977], [-3.981, 4.298, -8.082], [-0.012, 4.245, -8.046], [-7.989, 4.293, -8.031], [-8.038, 9.797, -7.959], [-8.019, 5.671, -6.015], [-6.015, 7.088, -6.015], [-4.01, 5.671, -6.015], [-2.005, 7.088, -6.015], [0.0, 0.0, -6.015], [-10.024, 7.088, -6.015], [0.0, 5.671, -6.015], [-2.005, 1.418, -6.015], [-6.015, 8.506, -4.01], [-8.019, 4.253, -4.01], [-6.015, 2.835, -4.01], [-4.01, 4.253, -4.01], [2.005, 2.835, -4.01], [-8.019, 9.924, -4.01], [-2.005, 2.835, -4.01], [0.0, 4.253, -4.01], [-8.019, 5.671, -2.005], [-6.015, 7.088, -2.005], [-4.01, 5.671, -2.005], [-2.005, 7.088, -2.005], [-12.029, 5.671, -2.005], [-10.024, 7.088, -2.005], [0.0, 5.671, -2.005], [-2.005, 1.418, -2.005], [-6.015, 8.506, 0.0], [-8.019, 4.253, 0.0], [-6.015, 2.835, 0.0], [-4.01, 4.253, 0.0], [2.005, 2.835, 0.0], [-8.019, 9.924, 0.0], [-2.005, 2.835, 0.0], [0.0, 4.253, 0.0], [-8.019, 5.671, 2.005], [-6.015, 7.088, 2.005], [-4.01, 5.671, 2.005], [-2.005, 7.088, 2.005], [0.0, 0.0, 2.005], [-10.024, 7.088, 2.005], [0.0, 5.671, 2.005], [-2.005, 1.418, 2.005], [-6.015, 8.506, 4.01], [-8.019, 4.253, 4.01], [-6.015, 2.835, 4.01], [-4.01, 4.253, 4.01], [-10.024, 8.506, 4.01], [-8.019, 9.924, 4.01], [-2.005, 2.835, 4.01], [0.0, 4.253, 4.01], [-8.019, 5.671, 6.015], [-6.015, 7.088, 6.015], [-4.01, 5.671, 6.015], [-2.005, 7.088, 6.015], [0.0, 0.0, 6.015], [-10.024, 7.088, 6.015], [0.0, 5.671, 6.015], [-2.005, 1.418, 6.015], [0.001, 4.236, 7.998], [-8.0, 9.904, 8.008], [-4.027, 4.252, 8.034], [-8.029, 4.275, 8.046], [-2.016, 2.847, 7.997], [-2.039, 8.526, 8.004], [-10.004, 8.494, 8.027], [-5.994, 8.482, 8.047], [-0.056, 5.721, 9.929], [-7.99, 11.368, 9.96], [-4.031, 5.689, 10.028], [-2.006, 1.371, 9.957], [-7.987, 5.575, 10.147], [-2.049, 7.101, 10.015], [-9.983, 7.053, 10.029], [-6.024, 7.082, 10.099], [-0.061, 4.284, 11.882], [-7.996, 9.92, 11.919], [-10.046, 8.577, 11.903], [-2.0, 2.782, 11.918], [-4.037, 4.125, 11.974], [-5.873, 8.625, 12.019], [-2.142, 8.499, 12.025], [-7.968, 4.418, 12.306], [-0.036, 5.325, 14.102], [-2.133, 1.519, 14.116], [-8.281, 10.802, 14.158], [-2.082, 7.164, 14.203], [-3.441, 4.603, 14.251], [1.682, 2.978, 14.316], [-6.064, 7.826, 14.428], [-9.702, 6.058, 14.485], [-2.445, 3.058, 15.969], [0.056, 3.722, 16.053], [-3.558, 7.261, 16.089], [-1.761, 5.52, 16.135], [-1.008, 8.024, 16.123], [-0.655, 1.271, 16.164], [2.558, 4.378, 16.148], [-7.699, 8.327, 16.209], [-6.978, 10.788, 16.212], [0.81, 6.262, 16.165], [-5.206, 9.103, 16.205], [-5.986, 6.44, 16.207], [-6.738, 4.054, 16.272], [-8.403, 5.822, 16.297], [-10.193, 7.555, 16.338], [-4.282, 4.814, 16.338], [-2.149, 1.619, 18.165], [-1.429, 4.041, 18.152], [-0.668, 6.578, 18.171], [-6.72, 9.383, 18.247], [3.566, 5.474, 18.225], [0.336, 2.334, 18.232], [-7.435, 6.917, 18.273], [-3.175, 5.879, 18.229], [1.054, 4.81, 18.18], [-4.953, 7.628, 18.224], [-2.434, 8.274, 18.261], [-3.929, 3.362, 18.2], [-9.233, 8.69, 18.29], [-8.229, 4.411, 18.303], [-5.683, 5.159, 18.296], [-9.965, 6.175, 18.328], [-7.008, 10.753, 20.332], [0.032, 3.689, 20.279], [-0.963, 7.933, 20.278], [-5.982, 6.521, 20.326], [2.533, 4.399, 20.302], [-2.452, 2.977, 20.267], [-3.474, 7.233, 20.302], [-8.461, 5.806, 20.341], [-7.737, 8.276, 20.342], [-0.712, 1.19, 20.289], [-1.7, 5.442, 20.255], [-6.715, 4.014, 20.31], [-5.24, 9.018, 20.323], [-10.248, 7.594, 20.338], [0.791, 6.193, 20.26], [-4.217, 4.764, 20.29], [-6.692, 9.387, 22.394], [0.314, 2.303, 22.368], [-0.674, 6.563, 22.34], [-5.687, 5.136, 22.381], [3.57, 5.466, 22.368], [-1.431, 4.059, 22.34], [-2.428, 8.306, 22.38], [-7.448, 6.881, 22.396], [-9.22, 8.679, 22.388], [-2.191, 1.599, 22.352], [-3.187, 5.85, 22.353], [-8.205, 4.419, 22.397], [-9.968, 6.206, 22.395], [1.059, 4.803, 22.352], [-3.941, 3.384, 22.354], [-4.945, 7.63, 22.385], [-7.017, 10.752, 24.449], [0.029, 3.692, 24.419], [-0.967, 7.938, 24.425], [-5.988, 6.505, 24.449], [2.545, 4.393, 24.438], [-2.45, 2.992, 24.424], [-3.452, 7.246, 24.442], [-8.49, 5.798, 24.453], [-7.733, 8.264, 24.467], [-0.714, 1.183, 24.437], [-1.7, 5.456, 24.411], [-6.715, 4.024, 24.482], [-5.238, 9.019, 24.459], [-10.254, 7.589, 24.447], [0.793, 6.194, 24.42], [-4.223, 4.778, 24.43]]}, "structure_relaxed_in_r2scan": {"lattice_angstrom": [[4.01, 5.671, 0.0], [-12.029, 5.671, 0.0], [-4.812, 0.186, 42.691]], "species": ["Mo", "Mo", "Mo", "Mo", "Ni", "Ni", "Ni", "Ni", "Ni", "Ni", "Ni", "Ni", "Ni", "Ni", "Ni", "Ni", "Ga", "Ni", "Ni", "Ni", "Ni", "Ni", "Ni", "Ni", "Mo", "Ni", "Mo", "Ni", "Ni", "Ni", "Ni", "Mo", "As", "Ga", "As", "As", "Ga", "Ga", "Ga", "As", "As", "Ga", "As", "As", "As", "Ga", "Ga", "Ga", "Ga", "Ga", "Ga", "Ga", "As", "As", "As", "As", "Ga", "As", "Ga", "As", "Ga", "As", "Ga", "As", "Ga", "As", "Ga", "As", "Ga", "As", "Ga", "As", "Ga", "As", "Ga", "As", "Ga", "As", "Ga", "As", "Ga", "As", "Ga", "As", "Ga", "As", "Ga", "As", "Ga", "As", "Ga", "As", "Ga", "As", "Ga", "As", "Ga", "As", "Ga", "As", "Ga", "As", "Ga", "As", "Ga", "As", "Ga", "As", "Ga", "As", "Ga", "As", "As", "As", "As", "As", "Ga", "Ga", "Ga", "Ga", "Ga", "Ga", "Ga", "As", "Ga", "As", "As", "As", "As", "As", "Ga", "Ga", "As", "Ga", "Ga", "As", "Ga", "As", "Ga", "As", "Ga", "Ga", "As", "As", "Ni", "Ni", "Ni", "Mo", "Ni", "Mo", "Ni", "Mo", "Ni", "Ni", "Ni", "Ni", "Ga", "Ni", "Ni", "Ni", "Ni", "Ni", "Ni", "Ni", "Ni", "Ni", "Ni", "Ni", "Mo", "Mo", "Ni", "Mo", "Ni", "Ni", "Ni", "Mo", "Ni", "Ni", "Ni", "Ni", "Ni", "Ni", "Ni", "Ni", "Mo", "Mo", "Mo", "Mo", "Ni", "Ni", "Ni", "Ni", "Ni", "Ni", "Ni", "Ni", "Ni", "Ni", "Ni", "Ni", "Ni", "Ni", "Ni", "Ni", "Mo", "Mo", "Mo", "Mo", "Ni", "Ni", "Ni", "Ni", "Ni", "Ni", "Ni", "Ni", "Mo", "Mo", "Mo", "Mo", "Ni", "Ni", "Ni", "Ni"], "cartesian_positions_angstrom": [[0.878, 3.222, -16.235], [-0.139, 7.414, -16.196], [-5.197, 5.972, -16.164], [-6.151, 10.303, -16.197], [-4.446, 8.475, -16.216], [-2.628, 6.63, -16.177], [-6.925, 7.819, -16.218], [1.662, 5.702, -16.238], [-5.919, 3.53, -16.199], [-9.384, 7.102, -16.21], [0.141, 0.753, -16.195], [-3.382, 4.237, -16.19], [-8.617, 9.606, -16.184], [-0.901, 4.953, -16.159], [-1.581, 2.509, -16.129], [-7.661, 5.274, -16.099], [-3.021, 8.063, -14.29], [-5.52, 7.368, -14.226], [0.724, 4.738, -14.258], [-4.428, 3.146, -14.233], [-10.42, 6.062, -14.195], [1.392, 7.127, -14.155], [-3.757, 5.676, -14.148], [-9.645, 8.565, -14.181], [-7.914, 6.708, -14.133], [-7.207, 9.181, -14.118], [3.128, 5.416, -14.146], [-0.09, 2.137, -14.003], [-1.173, 6.427, -13.997], [-4.777, 9.74, -14.045], [-6.199, 4.82, -13.94], [-1.972, 3.955, -14.047], [-0.373, 4.925, -12.345], [-10.374, 7.524, -12.264], [-7.848, 5.088, -12.261], [-3.887, 4.395, -12.208], [-5.979, 8.474, -12.216], [-1.419, 8.078, -12.218], [-1.637, 2.196, -12.141], [-8.495, 9.623, -12.125], [-5.949, 7.245, -10.046], [-4.002, 5.737, -10.111], [-2.003, 7.187, -10.016], [-10.159, 6.915, -9.937], [-1.955, 1.295, -9.942], [-0.05, 5.71, -10.008], [-7.967, 5.83, -9.945], [-8.08, 11.053, -10.001], [-10.096, 8.461, -8.019], [-2.014, 2.835, -8.014], [-5.964, 8.525, -7.987], [-1.976, 8.564, -7.992], [-3.984, 4.302, -8.073], [-0.023, 4.25, -8.04], [-7.986, 4.296, -8.024], [-8.05, 9.799, -7.95], [-8.019, 5.671, -6.015], [-6.015, 7.088, -6.015], [-4.01, 5.671, -6.015], [-2.005, 7.088, -6.015], [0.0, 0.0, -6.015], [-10.024, 7.088, -6.015], [0.0, 5.671, -6.015], [-2.005, 1.418, -6.015], [-6.015, 8.506, -4.01], [-8.019, 4.253, -4.01], [-6.015, 2.835, -4.01], [-4.01, 4.253, -4.01], [2.005, 2.835, -4.01], [-8.019, 9.924, -4.01], [-2.005, 2.835, -4.01], [0.0, 4.253, -4.01], [-8.019, 5.671, -2.005], [-6.015, 7.088, -2.005], [-4.01, 5.671, -2.005], [-2.005, 7.088, -2.005], [-12.029, 5.671, -2.005], [-10.024, 7.088, -2.005], [0.0, 5.671, -2.005], [-2.005, 1.418, -2.005], [-6.015, 8.506, 0.0], [-8.019, 4.253, 0.0], [-6.015, 2.835, 0.0], [-4.01, 4.253, 0.0], [2.005, 2.835, 0.0], [-8.019, 9.924, 0.0], [-2.005, 2.835, 0.0], [0.0, 4.253, 0.0], [-8.019, 5.671, 2.005], [-6.015, 7.088, 2.005], [-4.01, 5.671, 2.005], [-2.005, 7.088, 2.005], [0.0, 0.0, 2.005], [-10.024, 7.088, 2.005], [0.0, 5.671, 2.005], [-2.005, 1.418, 2.005], [-6.015, 8.506, 4.01], [-8.019, 4.253, 4.01], [-6.015, 2.835, 4.01], [-4.01, 4.253, 4.01], [-10.024, 8.506, 4.01], [-8.019, 9.924, 4.01], [-2.005, 2.835, 4.01], [0.0, 4.253, 4.01], [-8.019, 5.671, 6.015], [-6.015, 7.088, 6.015], [-4.01, 5.671, 6.015], [-2.005, 7.088, 6.015], [0.0, 0.0, 6.015], [-10.024, 7.088, 6.015], [0.0, 5.671, 6.015], [-2.005, 1.418, 6.015], [0.008, 4.242, 7.998], [-7.996, 9.912, 8.002], [-4.022, 4.256, 8.028], [-8.029, 4.286, 8.035], [-2.011, 2.849, 8.007], [-2.042, 8.533, 8.004], [-10.0, 8.496, 8.033], [-5.993, 8.489, 8.05], [-0.057, 5.732, 9.934], [-7.977, 11.371, 9.962], [-4.022, 5.688, 10.031], [-1.996, 1.376, 9.956], [-7.986, 5.593, 10.138], [-2.047, 7.116, 9.998], [-9.979, 7.07, 10.02], [-6.014, 7.091, 10.089], [-0.054, 4.302, 11.876], [-7.986, 9.919, 11.903], [-10.047, 8.575, 11.929], [-1.986, 2.774, 11.94], [-4.029, 4.127, 11.971], [-5.86, 8.642, 12.014], [-2.139, 8.517, 12.009], [-7.955, 4.441, 12.287], [0.005, 5.339, 14.095], [-2.071, 1.461, 14.086], [-8.241, 10.768, 14.159], [-2.068, 7.079, 14.159], [-3.481, 4.699, 14.228], [1.767, 2.973, 14.331], [-6.031, 7.811, 14.413], [-9.72, 6.089, 14.487], [-2.47, 3.07, 15.916], [0.06, 3.741, 16.025], [-3.556, 7.242, 16.081], [-1.768, 5.496, 16.179], [-1.034, 8.01, 16.112], [-0.658, 1.302, 16.189], [2.575, 4.393, 16.156], [-7.713, 8.309, 16.18], [-6.982, 10.816, 16.216], [0.799, 6.269, 16.163], [-5.236, 9.077, 16.212], [-6.025, 6.447, 16.243], [-6.765, 4.044, 16.262], [-8.438, 5.8, 16.323], [-10.201, 7.553, 16.348], [-4.322, 4.818, 16.305], [-2.147, 1.611, 18.153], [-1.421, 4.045, 18.139], [-0.692, 6.566, 18.17], [-6.745, 9.369, 18.238], [3.579, 5.479, 18.219], [0.335, 2.333, 18.24], [-7.434, 6.901, 18.273], [-3.173, 5.866, 18.21], [1.07, 4.815, 18.199], [-4.965, 7.629, 18.238], [-2.438, 8.261, 18.243], [-3.922, 3.348, 18.179], [-9.213, 8.684, 18.29], [-8.222, 4.395, 18.304], [-5.701, 5.128, 18.285], [-9.958, 6.171, 18.354], [-6.99, 10.761, 20.333], [0.04, 3.698, 20.277], [-0.954, 7.942, 20.264], [-5.961, 6.526, 20.322], [2.529, 4.404, 20.31], [-2.469, 2.978, 20.254], [-3.484, 7.229, 20.288], [-8.471, 5.813, 20.344], [-7.736, 8.272, 20.343], [-0.716, 1.192, 20.29], [-1.711, 5.434, 20.259], [-6.723, 4.009, 20.312], [-5.252, 9.022, 20.318], [-10.256, 7.61, 20.349], [0.776, 6.197, 20.259], [-4.23, 4.753, 20.274], [-6.713, 9.374, 22.398], [0.299, 2.293, 22.374], [-0.698, 6.549, 22.332], [-5.702, 5.126, 22.373], [3.587, 5.463, 22.372], [-1.419, 4.051, 22.336], [-2.416, 8.294, 22.368], [-7.434, 6.876, 22.404], [-9.2, 8.677, 22.395], [-2.173, 1.595, 22.35], [-3.177, 5.841, 22.342], [-8.194, 4.415, 22.392], [-9.96, 6.205, 22.398], [1.068, 4.801, 22.346], [-3.936, 3.376, 22.345], [-4.94, 7.628, 22.386], [-6.994, 10.767, 24.457], [0.05, 3.707, 24.42], [-0.952, 7.951, 24.418], [-5.981, 6.514, 24.445], [2.533, 4.404, 24.446], [-2.46, 2.999, 24.421], [-3.459, 7.253, 24.437], [-8.507, 5.808, 24.455], [-7.742, 8.262, 24.471], [-0.717, 1.183, 24.446], [-1.701, 5.453, 24.406], [-6.722, 4.025, 24.459], [-5.245, 9.013, 24.46], [-10.27, 7.593, 24.453], [0.78, 6.205, 24.405], [-4.234, 4.791, 24.412]]}}], "notes_on_the_results": {"notes": ["the search could add or remove atoms at the chemical potentials given, as if from a reservoir, and the interface energy includes what that gained; had the two crystals been their only source, with pure elements left over, the same cells would give 1.05 J/m², or less if those elements reacted in turn", "the calculated gap is 0.2 to 0.4 eV narrower than the measured one"]}, "run_times": ["structure search with the learned potential PET-MAD, 6 runs (211 to 293 atoms): 915 to 1,790 s each on 16 vCPUs (AMD EPYC).", "r²SCAN relaxation in our DFT code, 3 runs (218 to 265 atoms): 221 to 491 s each on 60 vCPUs (AMD EPYC).", "r²SCAN single point in our DFT code (218 atoms): 455 s on 60 vCPUs (AMD EPYC).", "r²SCAN single point in our DFT code, 2 runs (224 to 265 atoms): 221 to 542 s each on 60 vCPUs (AMD EPYC, Intel Xeon)."]}